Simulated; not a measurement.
{"formula": "Na6IrO6(O2)", "space_group": "P-1", "property": "relaxed structure and formation energy", "method": {"name": "r²SCAN", "program": "The DFT code, and the DFT code for spin–orbit coupling, in r²SCAN's locally collinear form", "known_error": "On oxides and halides in our tests, it missed measured formation enthalpies by 0.07 eV per atom and volumes by 1% on average. Its competing phases and elements may have used any of our builds. Put on one zero, their energies agreed within 0.13 meV per atom in nine of ten, but about one magnetic run in fifty ended in another state."}, "notes": ["A learned potential took the relaxation's first steps, and DFT finished it. No distortion of lower symmetry was looked for, except any that an order of spins or orbitals brings, so the crystal may be unstable against one.", "The values with spin–orbit coupling rest on a further run, with no atom moved and the spins started along c. All the others leave it out.", "The hull is built from a list of measured and predicted phases of these elements, in the same method. Most of those were relaxed by a learned potential and then loosely by DFT, which in a few left the potential's cell as it was.", "In our tests the cohesive energies of 22 transition metals missed by 0.4 eV per atom on average, and a compound carries its elements' errors in proportion.", "A label such as Na1 counts that element's sites, in the structure's order.", "The formation energy is relative to bcc Na, fcc Ir and O₂ molecules.", "Its two gaps alone don't show whether spin–orbit coupling has inverted the bands.", "The magnetic orders were compared without spin–orbit coupling, which is strong on Ir, and can change which is lowest.", "r²SCAN can give a metal moments that are too large, or that the real one lacks, and can choose the wrong order."], "caution": "Some of these results are doubtful; see the notes after them.", "structure": {"cell": {"a": 5.713, "b": 5.757, "c": 5.887, "alpha": 95.21, "beta": 103.7, "gamma": 100.19}, "sites": [["Na", "2i", 0.1422, 0.557, 0.2666], ["Na", "2i", 0.281, 0.1023, 0.57], ["Na", "2i", 0.4242, 0.7327, 0.9039], ["Ir", "1a", 0, 0, 0], ["O", "2i", 0.0524, 0.8297, 0.7316], ["O", "2i", 0.1746, 0.287, 0.932], ["O", "2i", 0.3056, 0.9412, 0.1951], ["O", "2i", 0.4422, 0.4994, 0.5861]], "relaxed_in": "r²SCAN", "before_relaxation": {"source": "a calculated one from the Alexandria database", "space_group": "R-3", "cell": {"a": 8.899, "c": 8.829}, "sites": [["Na", "18f", 0.053, 0.2502, 0.6955], ["Ir", "3a", 0, 0, 0], ["O", "6c", 0, 0, 0.4237], ["O", "18f", 0.0535, 0.1999, 0.1267]]}}, "values": {"formation_energy_eV_per_atom": -1.287, "energy_above_hull_meV_per_atom": 27, "cohesive_energy_eV_per_atom": 3.71, "band_gap_eV": 0.0, "states_at_fermi_level_per_eV_per_atom": 0.28, "unenhanced_sommerfeld_coefficient_mJ_per_K2_per_mol_of_atoms": 0.67, "density_g_per_cm3": 4.15, "volume_Å3_per_atom": 12.22, "magnetic_order": "ferromagnetic", "kind_of_order_is_decided_in_this_method": true, "net_moment_μB_per_formula_unit": 1.0, "formation_energy_with_spin_orbit_eV_per_atom": -1.296, "band_gap_with_spin_orbit_eV": 0.15, "dimensions_of_bonding": 3, "is_polar": false, "nearest_neighbours_Å": {"O–O": 1.33, "Ir–O": 1.9, "Na–O": 2.24}, "neighbours": {"Na1": "6 O at 2.28 to 2.46 Å", "Na2": "6 O at 2.28 to 2.54 Å [1 more O at 2.90 Å]", "Na3": "6 O (5 at 2.24 to 2.42 and 1 at 2.75 Å)", "Ir": "6 O (4 at 1.90 and 2 at 1.95 Å) [IrO₆ octahedron]", "O1": "1 Ir at 1.90 Å and 4 Na (1 at 2.28, 2 at 2.31 and 1 at 2.39 Å)", "O2 and O3": "1 Ir at 1.90 to 1.95 Å and 5 Na at 2.28 to 2.75 Å", "O4": "1 O at 1.33 Å and 4 Na at 2.24 to 2.42 Å"}, "shortest_distances_of_other_pairs_Å": {"Na–Na": 3.08, "Na–Ir": 3.22}, "lowest_mixture_of_other_formulas": [{"formula": "Na5IrO6", "space_group": "C2/m", "share_of_atoms": 0.8, "formation_energy_eV_per_atom": -1.429, "structure_is_from": "OQMD"}, {"formula": "NaO2", "space_group": "Pnnm", "share_of_atoms": 0.2, "formation_energy_eV_per_atom": -0.856, "structure_is_from": "the Materials Project"}], "energy_above_that_mixture_meV_per_atom": 27}, "notes_on_the_results": {"notes": ["The states at the Fermi level are averaged over about 0.1 eV. Its bands overlap so little that this average may be what gives it most of them, so they and the Sommerfeld coefficient are only rough.", "The crystal's relaxation moved far from the starting structure.", "The crystal's relaxation began in space group R-3 with 15 atoms in the primitive cell, and didn't keep that symmetry.", "Through its 6 O, Na1 shares edges with 7 Na and 2 Ir, and corners with 7 Na (Na–O–Na 90 to 165°). Through its 6 O, Na2 shares edges with 7 Na and 2 Ir, and corners with 7 Na (Na–O–Na 90 to 165°) and 1 Ir. Through its 6 O, Na3 shares edges with 8 Na and 2 Ir, and corners with 6 Na (Na–O–Na 101 to 162°) and 1 Ir. Through its 6 O, Ir shares edges with 12 Na, and corners with 4 Na.", "No other structure of this formula was found to lie lower.", "The starting structure's symmetry leaves electrons in a partly filled degenerate level, so strains that split it were tried too, and led to this state.", "Any gap is under 0.05 eV, as the valence and conduction bands touch or nearly do. They are at most 0.04 eV apart. The crystal's O₂ or O₃ groups have unpaired electrons, which r²SCAN spreads into a band. The superoxides of K, Rb and Cs are really insulators (Kováčik et al., 2012, arXiv:1206.1423), and this crystal may well be one too.", "The run with the coupling has a gap of 0.15 eV, and the ground state has none without it, where one under 0.05 eV counts as none. The spins' common axis was held where it started, and another may be lower in energy.", "With spin–orbit coupling, Ir's spin density can point many ways within each atom, and r²SCAN has no unique form for that. The run with it takes the locally collinear form, which follows the spin's direction at each point. The gap and Ir's spin can depend strongly on that choice, and on the code. The projected form, which is the DFT code's default and takes only the spin along one axis, tends to give narrower gaps, and the multicollinear form wider ones. None is known to be the most accurate. We haven't tested this form's energies or densities of states against another code."]}, "run_times": {"relaxation_and_ground_state": ["The learned potential PET-MAD, first guess at the structure, which DFT may not use (15 atoms): 12 s on 4 vCPUs (Intel Xeon).", "r²SCAN single point, 3 runs (15 atoms): from 9 s (160 k-points, light settings) to 13 s (5×5×5 k-mesh, spin-polarised, light settings) on 4 vCPUs (Intel Xeon), summing to 35 s.", "r²SCAN single point, 25 runs (spin-polarised): from 6 s (15 atoms, 5×5×5 k-mesh, light settings) to 11 min (60 atoms, 48 k-points, light settings) on 16 vCPUs, summing to 21 min.", "r²SCAN relaxation, 14 runs: from 13 s (15 atoms, 250 k-points, 7 steps) to 8.2 min (60 atoms, 64 k-points, spin-polarised, 17 steps) on 16 vCPUs, summing to 32 min.", "r²SCAN single point with band energies, 3 runs (15 atoms, 540 k-points, spin-polarised): from 22 s (bands at 44 k-points) to 58 s (bands at 61 k-points) on 16 vCPUs, summing to 1.9 min.", "r²SCAN single point with band energies (15 atoms, 120 k-points, bands at 19 k-points, with the density of states on a finer mesh, spin-polarised): 3.1 min on 4 vCPUs (Intel Xeon).", "r²SCAN+SOC single point with band energies (15 atoms, 120 k-points, bands at 19 k-points, with a search for the band edges over many further k-points, with the density of states on a finer mesh): 66 min on 4 vCPUs (Intel Xeon).", "Together these used 19 vCPU-hours."]}}